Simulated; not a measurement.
{"formula": "BaMg2Ti2O7", "space_group": "Imm2", "property": "piezoelectric response", "method": {"name": "r²SCAN, from the Berry phases and stresses of strained cells, the Born charges and the vibrations at Γ, at 0 K", "program": "dft", "known_error": "In our tests of r²SCAN on three crystals like wurtzite, d₃₃ was 2 to 20% from the measured one, and a soft crystal's coefficients, or those whose electrons' and atoms' parts largely cancel, can be much further off."}, "notes": ["The remaining notes are on the crystal's structure and ground state.", "The gap in r²SCAN is typically 20 to 30% too narrow, by our tests."], "caution": "Some of these results are doubtful; see the notes after them.", "values": {"largest_longitudinal_e_C_per_m2": null, "largest_longitudinal_d_pC_per_N": null, "largest_shear_d_pC_per_N": null, "size_of_hydrostatic_d_pC_per_N": null, "largest_longitudinal_g_mV_m_per_N": null, "largest_thickness_coupling_k2_percent": null, "largest_shear_thickness_coupling_k2_percent": null, "largest_clamped_film_e31f_C_per_m2": null, "largest_harvesting_figure_GPa": null, "e_C_per_m2": null, "d_pC_per_N": null}, "structure": {"cell": {"a": 3.991, "b": 16.661, "c": 4.143}, "sites": [["Ba", "2a", 0, 0, 0], ["Mg", "4d", 0, 0.25, 0.4732], ["Ti", "4d", 0, 0.3839, 0.0185], ["O", "2b", 0, 0.5, 0.9703], ["O", "4d", 0, 0.1206, 0.473], ["O", "4d", 0, 0.2671, 0.9686], ["O", "4d", 0, 0.3793, 0.4537]], "relaxed_in": "r²SCAN", "starting_structure": "a calculated one from the Alexandria database"}, "ground_state": {"method": "r²SCAN", "program": "dft", "energy_above_hull_meV_per_atom": 28, "magnetic_order": "none"}, "notes_on_the_results": {"notes": ["No reliable coefficients were found. A vibration at Γ is imaginary, at 156i cm⁻¹, so in r²SCAN the crystal would distort, unless zero-point motion or heat holds it. The response to a strain is given only at a minimum. That vibration's kinetic energy is 54% Ti and 40% O. Moving the atoms along the vibration at 156i cm⁻¹ would lower the space group to Cm."]}, "run_times": {"this_property": ["r²SCAN DFPT Γ-point phonons, permittivity and Born charges with their ground state (12 atoms, 64 k-points, further k-points of its own for the field's response): 30 s on 16 vCPUs (AMD EPYC)."]}}